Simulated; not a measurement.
{"formula": "Ba(N3)2", "space_group": "P2_1/m", "property": "Bader charges", "method": {"name": "r²SCAN, with Bader's analysis of the density", "program": "our DFT code", "known_error": "In our tests on over 100 crystals, our DFT code's and VASP's mean charges of an element differed by 0.01 e in the median, and by about 0.3 e at most, in perchlorates, where our DFT code's match a calculation with all the electrons."}, "notes": ["Sites are numbered by element in the order of the structure's list, and are given only where an element's atoms differ by 0.05 e or more.", "A Bader charge is not an oxidation state: in a salt it's usually smaller, and in an alloy it also counts how the atoms share the space.", "Our own script averages the atoms' charges, and gives any maximum of the density on a bond between two like atoms of a non-metal or metalloid to those atoms.", "The remaining notes are on the crystal's structure and ground state.", "r²SCAN makes azides too stable beside N₂. So an azide can seem stable though the real one would release energy by giving off N₂.", "The gap in r²SCAN is typically 20 to 30% too narrow, by our tests."], "structure": {"cell": {"a": 5.451, "b": 4.389, "c": 9.634, "beta": 99.24}, "sites": [["Ba", "2e", 0.1722, 0.25, 0.2175], ["N", "2e", 0.1386, 0.25, 0.9032], ["N", "2e", 0.3508, 0.25, 0.8922], ["N", "2e", 0.5615, 0.25, 0.8837], ["N", "2e", 0.7088, 0.25, 0.3341], ["N", "2e", 0.7421, 0.25, 0.4575], ["N", "2e", 0.775, 0.25, 0.5811]], "relaxed_in": "r²SCAN", "starting_structure": "a measured one from the Crystallography Open Database"}, "values": {"mean_charges_e": {"Ba": 1.66, "N": -0.28}, "charges_of_unlike_sites_e": {"N1": -0.35, "N2": -0.22, "N3": -0.26, "N4": -0.28, "N5": -0.23, "N6": -0.32}, "mean_basin_volumes_Å3": {"Ba": 25.0, "N": 14.5}}, "ground_state": {"method": "r²SCAN", "program": "our DFT code", "energy_above_hull_meV_per_atom": 65, "magnetic_order": "none"}, "run_times": {"this_property": ["Our DFT code, r²SCAN single point with Bader charges (14 atoms, 180 k-points): 13 s on 4 vCPUs (AMD EPYC)."]}}